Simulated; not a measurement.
{"formula": "CrIr2Pt", "space_group": "P4/mmm", "property": "Bader charges", "method": {"name": "r²SCAN, with Bader's analysis of the density", "program": "our DFT code", "known_error": "In our tests on over 100 crystals, our DFT code's and VASP's mean charges of an element differed by 0.01 e in the median, and by about 0.3 e at most, in perchlorates, where our DFT code's match a calculation with all the electrons."}, "notes": ["A Bader charge is not an oxidation state: in a salt it's usually smaller, and in an alloy it also counts how the atoms share the space.", "Our own script averages the atoms' charges, and gives any maximum of the density on a bond between two like atoms of a non-metal or metalloid to those atoms.", "Electrons between the atoms, as in an electride, count as an atom's unless the density has a maximum there.", "The values leave out spin–orbit coupling.", "The remaining notes are on the crystal's structure and ground state.", "r²SCAN puts the magnetic metals Cr, Fe and Co too low in energy beside many of their compounds, so one that has been made can seem unstable, most of all where that element is among its competing phases.", "r²SCAN can give a metal moments that are too large, or that the real one lacks, and can choose the wrong order."], "structure": {"cell": {"a": 3.838, "c": 3.818}, "sites": [["Cr", "1a", 0, 0, 0], ["Ir", "2e", 0, 0.5, 0.5], ["Pt", "1c", 0.5, 0.5, 0]], "relaxed_in": "r²SCAN", "starting_structure": "a calculated one from the Alexandria database"}, "values": {"mean_charges_e": {"Cr": 1.16, "Ir": -0.33, "Pt": -0.5}, "mean_basin_volumes_Å3": {"Cr": 8.9, "Ir": 15.7, "Pt": 15.8}}, "ground_state": {"method": "r²SCAN", "program": "our DFT code", "energy_above_hull_meV_per_atom": 56, "magnetic_order": "ferromagnetic"}, "run_times": {"this_property": ["Our DFT code, r²SCAN single point with Bader charges (4 atoms, 3,456 k-points, spin-polarised): 68 s on 4 vCPUs (AMD EPYC)."]}}